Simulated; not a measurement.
{"formula": "Cs2TeI4Cl2", "space_group": "I4/mmm", "property": "refractive index and optical absorption", "method": {"name": "r²SCAN+rVV10 by independent particles, moved to HSE06's gap, without excitons, local fields, phonons or spin–orbit coupling", "program": "dft", "known_error": "In our tests on 54 crystals with direct gaps over 1.2 eV, it missed the refractive index measured below the gap by 3% on average, while Abbe numbers were about a quarter too high, and absorption near the edge was often only half the measured."}, "notes": ["The onsets share the error of HSE06's gap. In our tests on 150 semiconductors to which it gave 1 to 4 eV, HSE06 missed the measured gap by 0.3 eV on average, and was up to about 1 eV too narrow in ionic ones.", "Coordinates of k are in the reciprocal axes of the conventional cell.", "The remaining notes are on the crystal's structure and ground state.", "The gap of a halide in r²SCAN+rVV10 is typically 25 to 35% too narrow, by our tests.", "With spin–orbit coupling a gap in r²SCAN+rVV10 is usually too narrow, so it needn't be nearer the real one than the gap without."], "caution": "Some of these results are doubtful; see the notes after them.", "structure": {"cell": {"a": 8.15, "c": 10.943}, "sites": [["Cs", "4d", 0, 0.5, 0.25], ["Te", "2a", 0, 0, 0], ["I", "8h", 0.2556, 0.2556, 0], ["Cl", "4e", 0, 0, 0.2336]], "relaxed_in": "r²SCAN+rVV10", "starting_structure": "a calculated one from the Open Quantum Materials Database"}, "values": {"refractive_index_at_long_wavelengths": 2.35, "electronic_permittivity": 5.53, "refractive_index_at_589_nm": 2.84, "refractive_index_at_589_nm_by_polarisation": {"across c": 3.11, "along c": 2.18}, "birefringence_at_long_wavelengths": 0.429, "birefringence_at_589_nm": 0.931, "abbe_number": null, "onset_of_direct_absorption_at_1_per_μm_eV": 2.4, "onset_above_band_gap_eV": 0.48, "onset_of_direct_absorption_at_10_per_μm_eV": 2.44, "direct_absorption_at_589_nm_per_μm": 0, "efficiency_of_an_ideal_solar_cell_0.5_μm_thick_by_direct_absorption_percent": 11.1}, "ground_state": {"method": "r²SCAN+rVV10", "program": "dft", "energy_above_hull_meV_per_atom": 21, "magnetic_order": "none"}, "notes_on_the_results": {"notes": ["Every transition is moved up by 0.37 eV, which makes the least direct gap 2.40 eV, as in HSE06. The band gap in HSE06 is 1.92 eV, and without phonons nothing is absorbed between the two.", "The transition across r²SCAN+rVV10's least direct gap, at the zone-boundary point k = (0.5, 0, 0.5), is allowed: its Kane energy 2|p|²/m is 1.99 eV, as a mean over polarisations (2.9 across c and 0.24 along c). Another strong transition lies only 0.06 eV higher, and isn't counted.", "The polarisations' onsets lie close together: their spread, from where one reaches 1 per μm to where all do, is 0.02 eV.", "Up to 9 eV, the mean ε₂, smoothed by 0.1 eV, has peaks of 8.4 at 2.7 eV, 6.9 at 3.7 eV, 2.6 at 5.8 eV and 5.3 at 7.5 eV.", "The mean index rises by 0.9131 from 656 to 486 nm, for an Abbe number of 2.0, which doesn't count, since the crystal absorbs at or near those wavelengths.", "Sunlight (AM1.5G) offers 16.5 mA/cm² above the band gap of 1.92 eV, of which a film 500 nm thick on a mirror, with no reflection at its front, absorbs 7.6 by direct transitions. With only the radiative loss of a perfect absorber with that gap, a film's efficiency would be 11.1%. With so indirect a gap a real film also absorbs with a phonon's help, as silicon does, and could be far more efficient.", "Spin–orbit coupling, which is left out, narrows the least direct gap by 0.27 eV, and may move the onsets by as much.", "The remaining notes are on the crystal's structure and ground state.", "The crystal's relaxation began in space group I4/m with 9 atoms in the primitive cell, and ended within 0.03 Å of the higher symmetry of space group I4/mmm."]}, "run_times": {"this_property": ["HSE06 single point with band energies (9 atoms, 3×3×3 k-mesh, bands at 5 k-points): 14 s on 16 vCPUs (AMD EPYC).", "r²SCAN+rVV10 single point with independent-particle optics (9 atoms, 4×4×4 k-mesh, 119 bands, k·p interpolation between the k-points): 61 s on 4 vCPUs (Intel Xeon).", "r²SCAN+rVV10 single point with independent-particle optics (9 atoms, 4×4×4 k-mesh, 1 k-point for the optics, 21 empty bands): 39 s on 4 vCPUs (Intel Xeon).", "Together these used 10 vCPU-minutes."]}}